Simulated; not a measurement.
{"formula": "C5H12ClN", "space_group": "P2_1/c", "property": "Bader charges", "method": {"name": "r²SCAN+rVV10, with Bader's analysis of the density", "program": "our DFT code", "known_error": "In our tests on over 100 crystals, our DFT code's and VASP's mean charges of an element differed by 0.01 e in the median, and by about 0.3 e at most, in perchlorates, where our DFT code's match a calculation with all the electrons."}, "notes": ["Sites are numbered by element in the order of the structure's list, and are given only where an element's atoms differ by 0.05 e or more.", "A Bader charge is not an oxidation state: in a salt it's usually smaller, and in an alloy it also counts how the atoms share the space.", "Our own script averages the atoms' charges, and gives any maximum of the density on a bond between two like atoms of a non-metal or metalloid to those atoms.", "The remaining notes are on the crystal's structure and ground state.", "In a crystal of molecules, the gap in r²SCAN+rVV10 was typically 35 to 45% narrower than by G₀W₀ in our tests."], "structure": {"cell": {"a": 13.556, "b": 5.845, "c": 8.433, "beta": 98.5}, "sites": [["C", "4e", 0.0795, 0.1128, 0.328], ["C", "4e", 0.165, 0.0916, 0.2351], ["C", "4e", 0.164, 0.621, 0.6361], ["C", "4e", 0.2345, 0.2445, 0.7435], ["C", "4e", 0.3235, 0.2423, 0.6591], ["H", "4e", 0.0081, 0.1084, 0.248], ["H", "4e", 0.0786, -0.0314, 0.4106], ["H", "4e", 0.0834, 0.2297, 0.8979], ["H", "4e", 0.0968, 0.624, 0.5459], ["H", "4e", 0.1591, 0.7715, 0.7117], ["H", "4e", 0.2276, 0.0971, 0.8198], ["H", "4e", 0.2292, 0.6425, 0.5759], ["H", "4e", 0.3256, 0.1123, 0.079], ["H", "4e", 0.3279, 0.0837, 0.5916], ["H", "4e", 0.4182, 0.0986, 0.3455], ["H", "4e", 0.4224, 0.1119, 0.8522], ["H", "4e", 0.4796, 0.2456, 0.2196], ["N", "4e", 0.4171, 0.2465, 0.2778], ["Cl", "4e", 0.4035, 0.7441, 0.4263]], "relaxed_in": "r²SCAN+rVV10", "starting_structure": "a measured one from the Crystallography Open Database"}, "values": {"mean_charges_e": {"C": 0.03, "H": 0.14, "N": -1.13, "Cl": -0.77}, "charges_of_unlike_sites_e": {"C1": -0.01, "C2": -0.02, "C3": -0.03, "C4": -0.05, "C5": 0.27, "H1": 0.01, "H2": 0.02, "H3": 0.01, "H4": 0.0, "H5": 0.03, "H6": 0.03, "H7": 0.05, "H8": 0.07, "H9": 0.08, "H10": 0.48, "H11": 0.48, "H12": 0.48}, "mean_basin_volumes_Å3": {"C": 10.1, "H": 5.7, "N": 12.6, "Cl": 33.6}}, "ground_state": {"method": "r²SCAN+rVV10", "program": "our DFT code", "energy_above_hull_meV_per_atom": 97, "magnetic_order": "none"}, "notes_on_the_results": {"notes": ["The remaining notes are on the crystal's structure and ground state.", "Its volume ends 10% smaller than in the measured structure from which it began. The calculation leaves out thermal and zero-point expansion."]}, "run_times": {"this_property": ["Our DFT code, r²SCAN+rVV10 single point with Bader charges (76 atoms, 72 k-points): 23 s on 16 vCPUs (Intel Xeon)."]}}